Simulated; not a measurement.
{"reaction": "Ni(nacnac)2 → Ni(nacnac) + nacnac", "what": "Loss of nacnac from bis(N,N'-dimethyl-2,4-pentanediiminato)nickel as a radical, in the gas", "ligands": {"nacnac": "N,N'-dimethyl-2,4-pentanediiminato"}, "about": "Each species is calculated as one uncharged molecule in vacuum, in its lowest form found, whatever its form in a real solid, liquid or vapour. Molecules are chosen to fill series, and some have never been made.", "series": ["Loss of nacnac from M(nacnac)2 as a radical, in the gas", "Loss of X from NiX2 as a radical, in the gas"], "method": {"program": "The DFT code, in Gaussian basis sets, with all electrons and scalar relativity (X2C).", "structures": "Shapes, conformers and spins were searched with the learned potential OrbMol-v2. The lowest few of each spin were then relaxed in PBE0-D3(BJ), which also gave the harmonic vibrations. That used x2c-TZVPPall on C and H, and the energies' basis on other atoms.", "energies": "Single points on those structures, each with a search for lower electronic states, in x2c-TZVPPall (quadruple zeta from K on) with added diffuse functions, and with no counterpoise correction. Open shells are unrestricted, and so is a singlet where that lowers it. Each species has the spin that is lowest in ωB97M-V, which is the main method. ωB97M(2) is a double hybrid. Its second-order term can fail badly for a partly filled d shell, above all in the first row.", "thermal_terms": "An ideal gas at 1 bar, of rigid rotors with PBE0-D3(BJ)'s unscaled harmonic vibrations. The entropy of modes under about 100 cm⁻¹ is damped by Grimme's formula. Only one conformer counts, so entropies and free energies of floppy molecules are rough. All the methods share these terms, and the spin–orbit shift.", "charges_and_bond_orders": "Intrinsic charges and spin populations come from the DFT code's own form of intrinsic atomic orbitals, and bond orders are Wiberg–Mayer indices in similar orbitals.", "spin_orbit_coupling": "Only degenerate radicals' first-order lowering is counted, from their PBE0 orbitals, or for a free atom from the DFT code's built-in PBE atom."}, "check_against_measurements": "This reaction counts as unchecked, as the check had too few cases like it. On 30 measured transition metals' bond enthalpies (nearly all to F, Cl or methyl, and none of them to Zr or Hf), ωB97M-V is off by a mean of 18 kJ/mol (4.8%), and passes the marks that were set beforehand.", "check_of_the_search": "Of 139 random reactions that were searched again, with 2.5 times the effort and other random starts, 0 of 263 species and 2 of 32 saddles came out over 4 kJ/mol lower. The largest fall in a barrier was 41 kJ/mol (13%). The reaction enthalpies moved by a mean of 0.1 kJ/mol (0.04%). That leaves out 1 whose repeat hadn't ended.", "products_less_reactants": {"enthalpy_at_298_K_kJ_per_mol": {"ωB97M-V": 358.1, "PBE0-D3(BJ)": 355.5, "r²SCAN-D4": 363.4, "ωB97M(2)": 332.8}, "agreement": "The 4 values agree on its sign. They span 31 kJ/mol, or 9% of ωB97M-V's.", "its_parts_kJ_per_mol": {"ωB97M-V electronic energy": 369.3, "spin–orbit shift": 0.0, "PBE0-D3(BJ) zero-point energy": -12.1, "heating to 298 K": 0.9}, "PBE0-D3(BJ)_entropy_at_298_K_J_per_mol_K": 209, "ωB97M-V_Gibbs_energy_at_1_bar_kJ_per_mol": {"298 K": 296, "500 K": 252, "700 K": 208}, "D3(BJ)_dispersion's_part_of_PBE0's_value_kJ_per_mol": 30.1}, "the_broken_bond_in_PBE0-D3(BJ)": {"ligand": "nacnac", "binds": "by 2 of its 2 possible donor atoms", "distances_Å": {"Ni–N": [1.96, 1.961]}, "sum_of_those_bonds'_orders": 0.72, "ligand's_intrinsic_charge_e": -0.59, "ligand's_Bader_charge_e": -0.57, "electronic_energy_to_part_the_unrelaxed_fragments_kJ_per_mol": 441, "their_relaxation_afterwards_kJ_per_mol": {"the rest": -33, "the ligand": -41}}, "repeat_with_ωB97M-V's_structures": {"reaction": {"enthalpy_at_298_K_kJ_per_mol": {"ωB97M-V": 358.1, "PBE0-D3(BJ)": 356.4, "r²SCAN-D4": 367.8, "ωB97M(2)": 336.2}, "change_from_the_first_kJ_per_mol": {"ωB97M-V electronic energy": -0.5, "zero-point energy": 0.8}}}, "ceilings_on_the_rate": {"method": "A rough ceiling, as no path was searched: the equilibrium constant, times the rate at which the two products would rejoin if every collision of hard spheres 5 Å across did so, and at most kT/h. A barrier to rejoining, a change of spin or the need to line up makes the real rate lower, perhaps by powers of ten. It's the forward rate alone, in the high-pressure limit, so a small molecule at a reactor's pressure can be far slower, and a surface far faster. The rates aren't checked against measurements, and an error of 10 kJ/mol changes one 8-fold at 300 °C. The methods share their entropies, whose error can be tenfold too, and isn't in the spread.", "200 °C": {"log10_of_the_rate_per_s": {"ωB97M-V": -18.8, "PBE0-D3(BJ)": -18.5, "r²SCAN-D4": -19.4, "ωB97M(2)": -16.0}, "spread_across_methods_in_powers_of_ten": 3.4, "in_ωB97M-V": {"set_by": "the products' parting", "ΔH_kJ_per_mol": 356, "log10_of_the_prefactor_of_exp(−ΔH/RT)_per_s": 20.5}}, "300 °C": {"log10_of_the_rate_per_s": {"ωB97M-V": -11.9, "PBE0-D3(BJ)": -11.6, "r²SCAN-D4": -12.4, "ωB97M(2)": -9.6}, "spread_across_methods_in_powers_of_ten": 2.8, "in_ωB97M-V": {"set_by": "the products' parting", "ΔH_kJ_per_mol": 355, "log10_of_the_prefactor_of_exp(−ΔH/RT)_per_s": 20.5}}, "400 °C": {"log10_of_the_rate_per_s": {"ωB97M-V": -7.0, "PBE0-D3(BJ)": -6.8, "r²SCAN-D4": -7.4, "ωB97M(2)": -5.1}, "spread_across_methods_in_powers_of_ten": 2.4, "in_ωB97M-V": {"set_by": "the products' parting", "ΔH_kJ_per_mol": 354, "log10_of_the_prefactor_of_exp(−ΔH/RT)_per_s": 20.4}}}, "species": [{"species": "Ni(nacnac)2", "name": "bis(N,N'-dimethyl-2,4-pentanediiminato)nickel", "formula": "C14H26N4Ni", "spin": "triplet", "⟨S²⟩_in_ωB97M-V": 2.009, "spins_tried": ["singlet", "triplet"], "electronic_energies_of_other_low_spins_over_this_one_kJ_per_mol": {"broken-symmetry singlet (a mixture of spins, with ⟨S²⟩ = 0.65 in ωB97M-V)": {"ωB97M-V": 35.9, "PBE0-D3(BJ)": 35.3, "r²SCAN-D4": 23.1, "ωB97M(2)": 5.7}}, "starts_relaxed": {"by the learned potential": 66, "by DFT, until clearly higher": 2}, "in_PBE0-D3(BJ)": {"bonds_to_the_centre": [{"ligand": "nacnac", "count": 2, "binds": "by 2 of its 2 possible donor atoms", "distances_Å": {"Ni–N": [1.96, 1.96]}, "sum_of_those_bonds'_orders": 0.72, "ligand's_intrinsic_charge_e": -0.59}], "angles_degrees": {"N–Ni–N": [94, 111, 113, 135]}, "centre's_charge_e": {"intrinsic": 1.19, "Bader": 1.13}, "centre's_intrinsic_spin_population": 1.61, "dipole_moment_D": 0.03, "highest_filled_level_eV": -5.01, "orbital_gap_eV": 4.55, "zero_point_energy_kJ_per_mol": 1017.4, "entropy_at_298_K_J_per_mol_K": 671, "strongest_harmonic_infrared_bands_[cm⁻¹,km/mol]": [[1424, 317], [1539, 749], [1585, 393], [1625, 518], [3002, 321]], "atoms_Å": "Ni 0.000 0.000 0.000; C -3.297 2.597 1.025; C -2.285 1.486 1.074; N -1.393 1.375 0.107; C -1.400 2.350 -0.963; C -2.352 0.619 2.169; C -1.537 -0.491 2.440; C -1.834 -1.255 3.701; N -0.553 -0.885 1.659; C 0.235 -2.034 2.048; H -2.807 3.574 1.010; H -3.903 2.534 0.118; H -3.961 2.558 1.886; H -2.342 2.358 -1.523; H -1.221 3.369 -0.603; H -0.602 2.110 -1.667; H -3.130 0.823 2.890; H -2.081 -2.295 3.479; H -2.667 -0.810 4.240; H -0.963 -1.271 4.361; H 0.761 -1.875 2.997; H 0.986 -2.220 1.281; H -0.369 -2.942 2.153; C 4.162 1.099 -0.323; C 2.846 0.404 -0.540; N 1.784 0.802 0.127; C 1.916 1.890 1.072; C 2.836 -0.650 -1.466; C 1.753 -1.450 -1.846; C 2.021 -2.510 -2.877; N 0.537 -1.318 -1.349; C -0.501 -2.223 -1.795; H 4.942 0.658 -0.938; H 4.088 2.161 -0.567; H 4.469 1.036 0.724; H 2.607 1.651 1.889; H 0.941 2.091 1.514; H 2.269 2.815 0.602; H 3.778 -0.866 -1.949; H 3.062 -2.496 -3.190; H 1.393 -2.365 -3.760; H 1.791 -3.505 -2.486; H -0.687 -2.154 -2.873; H -0.272 -3.270 -1.565; H -1.432 -1.975 -1.284"}}, {"species": "Ni(nacnac)", "name": "(N,N'-dimethyl-2,4-pentanediiminato)nickel", "formula": "C7H13N2Ni", "spin": "doublet", "⟨S²⟩_in_ωB97M-V": 0.766, "spins_tried": ["doublet", "quartet"], "starts_relaxed": {"by the learned potential": 30, "by DFT, until clearly higher": 2}, "in_PBE0-D3(BJ)": {"bonds_to_the_centre": [{"ligand": "nacnac", "count": 1, "binds": "by 2 of its 2 possible donor atoms", "distances_Å": {"Ni–N": [1.846, 1.846]}, "sum_of_those_bonds'_orders": 0.93, "ligand's_intrinsic_charge_e": -0.59}], "angles_degrees": {"N–Ni–N": [111]}, "centre's_charge_e": {"intrinsic": 0.59, "Bader": 0.58}, "centre's_intrinsic_spin_population": 0.9, "dipole_moment_D": 0.57, "highest_filled_level_eV": -4.91, "orbital_gap_eV": 3.92, "zero_point_energy_kJ_per_mol": 508.8, "entropy_at_298_K_J_per_mol_K": 444, "strongest_harmonic_infrared_bands_[cm⁻¹,km/mol]": [[1428, 242], [1535, 389], [1573, 178], [1592, 150], [3006, 178]], "atoms_Å": "Ni 0.000 0.000 0.000; C 2.381 -3.327 -0.421; C 1.761 -1.959 -0.503; N 0.658 -1.714 0.189; C 0.081 -2.760 1.004; C 2.411 -1.022 -1.325; C 2.110 0.319 -1.625; C 3.048 1.026 -2.564; N 1.071 0.982 -1.139; C 0.865 2.362 -1.520; H 3.276 -3.385 -1.036; H 2.655 -3.574 0.608; H 1.682 -4.097 -0.757; H -0.214 -3.635 0.413; H -0.814 -2.384 1.498; H 0.766 -3.105 1.787; H 3.299 -1.398 -1.813; H 3.850 0.365 -2.882; H 2.522 1.381 -3.454; H 3.495 1.903 -2.088; H 0.721 2.480 -2.600; H -0.029 2.745 -1.029; H 1.701 3.005 -1.225"}}, {"species": "nacnac", "name": "the neutral radical of the N,N'-dimethyl-2,4-pentanediiminato ligand", "formula": "C7H13N2", "smiles": "C[N]C(C)=CC(C)=NC", "spin": "doublet", "⟨S²⟩_in_ωB97M-V": 0.799}], "run_times": ["search over shapes, conformers and spins, with the learned potential OrbMol-v2, 3 runs (22 to 45 atoms): 84 to 1,143 s each on 4 vCPUs (AMD EPYC).", "PBE0-D3(BJ) relaxations and vibrations, in the DFT code (45 atoms): 12,208 s on 16 vCPUs (AMD EPYC).", "single points in four functionals, with PBE0's charges and bond orders, in the DFT code, 3 runs (45 atoms): 824 to 1,464 s each on 16 vCPUs (AMD EPYC).", "PBE0-D3(BJ) relaxations and vibrations, in the DFT code, 2 runs (22 to 23 atoms): 94 to 803 s each on 8 vCPUs (AMD EPYC).", "single points in four functionals, with PBE0's charges and bond orders, in the DFT code, 4 runs (22 to 23 atoms): 58 to 1,368 s each on 8 vCPUs (AMD EPYC, Intel Xeon).", "PBE0-D3(BJ) single points of the two unrelaxed fragments, in the DFT code (23 atoms): 30 s on 16 vCPUs (AMD EPYC).", "ωB97M-V relaxation and vibrations, in the DFT code (45 atoms): 1,289 s on 32 vCPUs (AMD EPYC).", "ωB97M-V relaxation and vibrations, in the DFT code, 2 runs (22 to 23 atoms): 151 to 1,095 s each on 16 vCPUs (AMD EPYC, Intel Xeon)."]}